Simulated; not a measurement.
{"formula": "SrMg2Sb2", "space_group": "P-3m1", "property": "point defect", "of": {"defect": "Sr on Mg's site"}, "method": {"name": "HSE06 supercell at one k-point, with the atoms held where r²SCAN+rVV10 left them after a search in PBEsol, and corrected for its size", "program": "VASP 6.6.1, with our DFT code for the band gap and the permittivities, and pydefect 0.10.1 for the correction"}, "notes": ["Charges from +2 to −2 were calculated, in a supercell of 50 atoms whose images lie 11.3 Å apart. There, at one mean-value k-point, away from Γ, VASP relaxed 15 defect structures with PBEsol, and then, with r²SCAN+rVV10, the best at each charge that the defect held. A relaxation stops, often at its first step in the second functional, once it is predicted to gain under 4 meV more in the first or 8 meV in the second, and that gain is counted. One that runs out of steps may have up to 50 meV left. The size correction (after Kumagai and Oba) uses a static permittivity of 13.2 to 14.6 by axis.", "An electron that might trap itself beside it wasn't sought. Only the nearest neighbours are listed, so longer bonds may be left out.", "The remaining notes are on the crystal's structure and ground state.", "The gap in r²SCAN+rVV10 is typically 20 to 30% too narrow, by our tests.", "With spin–orbit coupling a gap in r²SCAN+rVV10 is usually too narrow, so it needn't be nearer the real one than the gap without."], "structure": {"cell": {"a": 4.708, "c": 7.821}, "sites": [["Sr", "1a", 0, 0, 0], ["Mg", "2d", "1/3", "2/3", 0.3723], ["Sb", "2d", "1/3", "2/3", 0.7429]], "relaxed_in": "r²SCAN+rVV10", "starting_structure": "a measured one from the Crystallography Open Database"}, "values": {"host_band_gap_eV": 1.5, "stable_charges": [0], "transition_levels": []}, "ground_state": {"method": "r²SCAN+rVV10", "program": "our DFT code", "energy_above_hull_meV_per_atom": 0, "magnetic_order": "none"}, "notes_on_the_results": {"notes": ["VASP then ran HSE06 on one of the defect's structures and on the perfect cell, with the atoms held. Those are the states that were stable in r²SCAN or might become so, and the hybrid hasn't tested any other charge. The valence-band top is the perfect cell's highest level, moved by r²SCAN's step from its k-point to the true top, and the gap of 1.5 eV is HSE06's by our DFT code. These values leave out spin–orbit coupling, which narrows the ground state's gap by 0.21 eV.", "The defect is neutral at every Fermi level, with no level found in the gap. No positive state was found to be stable in the gap. No negative state was found to be stable in the gap.", "Counting from the valence-band top, the study from r²SCAN+rVV10's energies, in the same gap, has no level in the gap.", "At a charge of 0, it has 4 Sb at 3.07 Å and 3 Mg at 3.47 Å, where Mg had 4 Sb at 2.86 to 2.90 Å and 3 Mg at 3.37 Å."], "on_the_method": {"known_error": "This sort of defect wasn't checked systematically, but donors' levels deeper than 0.1 eV were 0.3 eV from measured ones on average, and anion vacancies' 0.5 eV."}}, "run_times": {"this_property": ["Our DFT code, r²SCAN single point, 2 runs (5 atoms): 5 s (75 k-points) and 7 s (288 k-points) on 4 vCPUs (AMD EPYC).", "Our DFT code, r²SCAN single point with band energies, 2 runs (5 atoms, 75 k-points): 6 s (bands at 22 k-points) and 9 s (bands at 68 k-points) on 4 vCPUs (AMD EPYC).", "Our DFT code, HSE06 single point with band energies (5 atoms, 144 k-points, bands at 1 k-point): 16 s on 16 vCPUs (AMD EPYC).", "Our DFT code, r²SCAN single point with band energies (5 atoms, 144 k-points, bands at 4 k-points): 3 s on 4 vCPUs (AMD EPYC).", "Our DFT code, r²SCAN DFPT Γ-point phonons, permittivity and Born charges with their ground state (5 atoms, 144 k-points, 405-point k-mesh for the density and further k-points of its own for the field's response): 48 s on 16 vCPUs (Intel Xeon).", "pydefect, finite-size charge corrections, 12 runs: 1 to 2 s each on 4 vCPUs (AMD EPYC), summing to 23 s.", "Its runs, timed or not, include those on the perfect crystal, and the semilocal search for the defect's structures."]}}